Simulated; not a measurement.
{"formula": "Ti5Ir6In", "space_group": "Cmmm", "property": "electric field gradients and quadrupole couplings", "method": {"name": "r²SCAN", "program": "dft", "known_error": "These runs use's own PAW data, which differ from the ground state's."}, "notes": ["The gradients are for atoms at rest. Vzz is the tensor's principal value of largest size. A coupling is the size of eQVzz/h, for the isotope's tabulated quadrupole moment Q (Stone, IAEA, INDC(NDS)-0833, 2021). A site's number counts its element's sites in the structure's order.", "Spin–orbit coupling is left out, which can move the gradients at and beside Ir and In. In our tests it moved some heavy elements' by next to nothing, and Bi's in Bi₂Se₃ by over half."], "caution": "Some of these results are doubtful; see the notes after them.", "structure": {"cell": {"a": 4.166, "b": 12.471, "c": 7.018}, "sites": [["Ti", "2a", 0, 0, 0], ["Ti", "4i", 0, 0.329, 0], ["Ti", "4j", 0, 0.3384, 0.5], ["Ir", "4l", 0, 0.5, 0.23], ["Ir", "8n", 0, 0.1707, 0.2546], ["In", "2d", 0, 0, 0.5]], "relaxed_in": "r²SCAN", "starting_structure": "a calculated one from the Alexandria database"}, "values": {"sites": {"Ti1": {"Vzz_1e21_V_per_m2": -3.28, "asymmetry": 0.21, "isotope": "49Ti", "quadrupole_coupling_size_MHz": 19.6, "highest_NQR_line_MHz": 4.18}, "Ti2": {"Vzz_1e21_V_per_m2": 1.7, "asymmetry": 0.4, "isotope": "49Ti", "quadrupole_coupling_size_MHz": 10.2, "highest_NQR_line_MHz": 2.14}, "Ti3": {"Vzz_1e21_V_per_m2": 1.07, "asymmetry": 0.73, "isotope": "49Ti", "quadrupole_coupling_size_MHz": 6.36, "highest_NQR_line_MHz": 1.29}, "Ir1": {"Vzz_1e21_V_per_m2": -7.53, "asymmetry": 0.43, "Vzz_axis": "along b", "isotope": "191Ir", "quadrupole_coupling_size_MHz": 149, "highest_NQR_line_MHz": 76.5}, "Ir2": {"Vzz_1e21_V_per_m2": 7.62, "asymmetry": 0.4, "Vzz_axis": "at 43° to its shortest bond (to Ti)", "isotope": "191Ir", "quadrupole_coupling_size_MHz": 150, "highest_NQR_line_MHz": 77.2}, "In": {"Vzz_1e21_V_per_m2": -5.99, "asymmetry": 0.54, "isotope": "115In", "quadrupole_coupling_size_MHz": 112, "highest_NQR_line_MHz": 18.2}}}, "ground_state": {"method": "r²SCAN", "program": "dft", "energy_above_hull_meV_per_atom": 37, "magnetic_order": "none"}, "notes_on_the_results": {"notes": ["By Löwdin's projections in the DFT code, Ir1's d orbitals hold 8.04 electrons, and dxy + dx²−y² − (dxz + dyz)/2 − dz² is +0.06, with z along the axis of Vzz; Ir2's d orbitals hold 8.01 electrons, and dxy + dx²−y² − (dxz + dyz)/2 − dz² is −0.10, with z along the axis of Vzz. These counts move charge from anions to cations, so they compare only between sites with like neighbours, and to about 0.03 electron. A positive imbalance makes Vzz more positive, but uneven p orbitals, which aren't counted, often outweigh it.", "The gradient at Ir1 and Ir2 is less sure than the known error says.", "At Ti1, Ti2, Ti3 and In, a coarser mesh of k-points may change the gradient by up to a quarter, or by 0.04 × 10²¹ V/m² where it is small."]}, "run_times": {"this_property": ["r²SCAN single point with electric field gradients (12 atoms, 1,050 k-points): 73 s on 4 vCPUs (Intel Xeon).", "r²SCAN single point with electric field gradients on a coarser k-mesh as a check (12 atoms, 480 k-points): 43 s on 4 vCPUs (Intel Xeon).", "r²SCAN single point (12 atoms, 480 k-points): 69 s on 4 vCPUs (Intel Xeon).", "Together these used 12 vCPU-minutes."]}}